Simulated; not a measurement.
{"material": "amorphous Hf₆₄La₃₆ oxynitride with 13% N", "family": "amorphous high-κ oxides", "design": {"base": "Hf", "second": "La", "second_percent": 36, "third": null, "third_percent": 0, "fourth": null, "fourth_percent": 0, "nitrogen": 13}, "nominal_atomic_percent": {"Hf": 23.63, "La": 13.29, "N": 8.2, "O": 54.88}, "method": "One cell of this glass, which learned potentials quenched from the melt and DFT then relaxed. One cell's values scatter about the glass's. Springs kept the hot anions from pairing. So fast a quench leaves more disorder than a real glass has, and the composition may really crystallise or unmix. VASP then calculated the cells in r²SCAN+rVV10 at one k-point, without spin. A cell counts as relaxed if no force is over 0.15 eV/Å. A learned potential proposes how the ions follow a strain or a field, and directions in which it slides are pinned. That can leave one cell's modulus a fifth too high. The moduli are Voigt's averages, an upper bound. Neighbours are counted within 1.32 times the cation's usual distance to its three nearest anions, and their means are over the cations. The mean bond length averages each kind of bond's median. The formation energy is from the elements' crystals and molecules, whose runs had their own cutoff and k-meshes, with no correction. The electrons' responses are plain r²SCAN's. The spectrum is of independent electrons on a finer mesh, with the empty bands raised by HSE06's shift. Tauc's line is fitted where α is 30,000 to 200,000 per cm, and no gap is given where it ends well below the cells' lowest transitions. The index is at 633 nm, from ε∞ in a finite field, with that spectrum's dispersion.", "check_against_measurements": {"summary": "Against measurements on dense films and bulk glasses of oxides and oxynitrides, this method's mean error, and its root-mean-square error in a change, were: density 1% low and 5% (45 cases); Young's modulus 18% low and 21% (29 cases); index 1% high and 3% (34 cases); dielectric constant κ 3% low and 37% (76 cases); Tauc gap 13% low and 23% (31 cases, and 1 with no value). Over amorphous materials of all sorts, they were 1% high and 2% for 50 bond lengths, and 1% high and 13% for 53 coordination numbers. No formation energy or thermal conductivity was compared.", "properties": {"density": {"bar": "met", "least_change_taken_as_resolved": "12%"}, "Young's modulus": {"bar": "missed, with an error in a change of 21% (23% among films), against a bar of 11% and 64% for predicting no change", "least_change_taken_as_resolved": "26%"}, "refractive index": {"bar": "missed, with an error in a change of 4.1% among films, against a bar of 3.5% and 19% for predicting no change", "least_change_taken_as_resolved": "7%"}, "dielectric constant κ": {"bar": "missed, with an error in a change of 37% (45% among films), against a bar of 15% and 90% for predicting no change", "least_change_taken_as_resolved": "57%"}, "Tauc gap": {"bar": "missed, with an error in a change of 23%, against a bar of 9% and 39% for predicting no change", "least_change_taken_as_resolved": "26%"}, "mean bond length": {"bar": "missed, with an error in a change of 2.7% among films, against a bar of 2% and 22% for predicting no change", "least_change_taken_as_resolved": "4%"}, "mean coordination number": {"bar": "missed, with an error in a change of 13% (15% among films), against a bar of 10% and 69% for predicting no change", "least_change_taken_as_resolved": "17%"}}}, "known_limit": "In the comparison with measurements, five of nine films with much La or Zr had a calculated κ of 1.6 to 1.8 times the measured one, though two of LaLuO₃ had a third too little. So a rise in κ that comes from adding either may not be real.", "atoms_in_the_cell": {"Hf": 23, "La": 12, "N": 8, "O": 52}, "density_g_per_cm3": 8.346, "youngs_modulus_gpa": 129.499, "mean_coordination": 6.257, "mean_bond_length_angstrom": 2.254, "formation_energy_ev_per_atom": -3.465, "static_dielectric_constant": 21.147, "refractive_index": 2.171, "tauc_gap_ev": 4.058, "bulk_modulus_gpa": 113.26, "shear_modulus_gpa": 49.448, "electronic_dielectric_constant": 4.531, "hse06_gap_between_levels_at_gamma_ev": 4.043, "failures": [], "structure_from_the_learned_potential": {"cubic_cell_side_angstrom": 11.046, "positions_angstrom": {"Hf": [[8.73, 3.06, 1.128], [8.357, 6.289, 1.553], [4.481, 0.86, 1.568], [2.089, 6.425, 1.973], [9.786, 1.069, 9.101], [2.731, 4.862, 4.759], [9.97, 7.328, 9.131], [10.777, 3.824, 3.85], [7.305, 7.351, 7.136], [3.335, 3.813, 10.34], [3.606, 1.024, 7.276], [0.177, 4.862, 10.904], [7.147, 4.965, 9.681], [1.756, 6.803, 7.972], [7.759, 8.306, 3.906], [7.446, 9.369, 10.243], [7.48, 11.038, 2.069], [5.064, 8.349, 1.783], [2.232, 1.534, 4.574], [2.322, 9.934, 2.914], [5.711, 1.552, 5.057], [4.543, 6.753, 9.851], [7.916, 10.273, 6.896]], "La": [[6.008, 1.704, 9.615], [1.078, 1.751, 1.049], [4.236, 8.801, 5.779], [8.532, 3.922, 6.487], [5.877, 5.126, 3.65], [2.327, 9.763, 10.292], [0.848, 10.128, 7.145], [10.433, 8.837, 1.284], [9.868, 0.512, 4.447], [1.049, 3.478, 7.711], [4.9, 4.393, 7.245], [10.988, 7.213, 5.004]], "N": [[5.937, 6.448, 8.385], [3.997, 0.31, 5.379], [8.655, 8.791, 5.716], [5.178, 4.853, 10.466], [6.628, 7.017, 2.281], [3.813, 1.974, 0.065], [0.286, 5.773, 9.104], [2.862, 0.96, 2.734]], "O": [[3.782, 3.052, 4.99], [9.299, 7.266, 3.026], [0.196, 6.522, 0.996], [8.339, 8.671, 8.52], [8.61, 10.232, 0.51], [6.338, 9.578, 3.008], [9.508, 2.68, 4.901], [1.22, 10.575, 4.569], [1.092, 5.518, 3.605], [10.94, 7.838, 7.434], [7.242, 3.07, 10.871], [0.534, 0.295, 9.267], [3.814, 9.998, 1.233], [6.213, 0.035, 0.419], [8.665, 1.538, 2.424], [6.9, 6.788, 5.207], [6.188, 9.131, 7.074], [9.934, 5.238, 5.118], [5.745, 8.368, 10.76], [9.763, 0.123, 7.108], [6.938, 3.638, 8.305], [0.439, 1.857, 3.35], [6.449, 3.493, 5.32], [1.213, 3.249, 10.082], [1.654, 5.542, 6.415], [1.096, 10.415, 1.303], [3.189, 10.446, 8.213], [2.15, 4.836, 0.673], [3.018, 7.931, 9.107], [7.803, 0.115, 9.004], [3.134, 5.416, 8.809], [1.204, 8.169, 2.847], [3.597, 5.436, 3.004], [9.912, 2.753, 8.106], [0.163, 8.648, 10.06], [8.548, 5.997, 8.127], [9.863, 1.897, 10.928], [10.628, 3.772, 1.723], [2.165, 8.218, 6.397], [5.547, 1.612, 7.199], [4.294, 5.835, 5.571], [8.977, 5.002, 10.941], [7.382, 0.462, 5.384], [8.566, 7.635, 10.916], [1.687, 1.345, 6.655], [7.974, 4.521, 2.42], [3.425, 2.826, 8.39], [3.56, 7.301, 0.817], [5.939, 1.348, 2.939], [8.9, 9.899, 3.073], [1.28, 3.383, 5.09], [3.815, 8.563, 3.434]]}}, "structure_relaxed_by_dft": {"cubic_cell_side_angstrom": 11.015, "positions_angstrom": {"Hf": [[8.685, 3.05, 1.113], [8.402, 6.263, 1.561], [4.476, 0.879, 1.569], [2.054, 6.402, 1.964], [9.761, 1.04, 9.068], [2.706, 4.842, 4.727], [9.944, 7.302, 9.135], [10.7, 3.818, 3.828], [7.324, 7.354, 7.114], [3.326, 3.828, 10.316], [3.63, 1.007, 7.236], [0.156, 4.817, 10.875], [7.123, 4.98, 9.657], [1.735, 6.77, 7.94], [7.729, 8.292, 3.893], [7.414, 9.345, 10.207], [7.458, 11.007, 2.054], [5.041, 8.301, 1.77], [2.194, 1.531, 4.565], [2.329, 9.898, 2.932], [5.707, 1.541, 5.027], [4.515, 6.752, 9.803], [7.886, 10.269, 6.882]], "La": [[5.962, 1.72, 9.581], [1.081, 1.734, 1.033], [4.254, 8.638, 5.782], [8.513, 3.912, 6.494], [5.874, 5.126, 3.64], [2.363, 9.714, 10.296], [0.882, 10.087, 7.148], [10.404, 8.833, 1.284], [9.833, 0.508, 4.441], [1.067, 3.457, 7.696], [4.893, 4.375, 7.19], [10.952, 7.222, 4.997]], "N": [[5.931, 6.436, 8.358], [3.993, 0.292, 5.333], [8.633, 8.749, 5.704], [5.155, 4.885, 10.482], [6.643, 6.989, 2.249], [3.796, 1.964, 0.048], [0.284, 5.735, 9.075], [2.839, 0.977, 2.717]], "O": [[3.766, 3.051, 5.03], [9.288, 7.263, 3.048], [0.129, 6.485, 1.008], [8.349, 8.664, 8.494], [8.595, 10.222, 0.484], [6.299, 9.542, 2.969], [9.458, 2.668, 4.894], [1.201, 10.556, 4.575], [1.066, 5.493, 3.582], [10.913, 7.823, 7.436], [7.17, 3.104, 10.86], [0.541, 0.274, 9.276], [3.809, 9.979, 1.273], [6.191, 0.043, 0.405], [8.637, 1.537, 2.407], [6.807, 6.823, 5.192], [6.181, 9.117, 7.102], [9.895, 5.236, 5.127], [5.701, 8.359, 10.73], [9.757, 0.113, 7.08], [6.901, 3.637, 8.287], [0.42, 1.859, 3.333], [6.435, 3.499, 5.308], [1.226, 3.233, 10.05], [1.653, 5.493, 6.4], [1.105, 10.377, 1.321], [3.212, 10.429, 8.21], [2.122, 4.821, 0.676], [3.018, 7.926, 8.999], [7.781, 0.122, 8.964], [3.119, 5.386, 8.782], [1.194, 8.148, 2.861], [3.583, 5.421, 2.974], [9.897, 2.731, 8.07], [0.207, 8.593, 10.057], [8.521, 5.979, 8.128], [9.824, 1.923, 10.87], [10.592, 3.753, 1.707], [2.132, 8.161, 6.315], [5.591, 1.564, 7.16], [4.241, 5.872, 5.544], [8.947, 4.974, 10.902], [7.377, 0.432, 5.315], [8.53, 7.614, 10.875], [1.704, 1.344, 6.656], [8.026, 4.51, 2.462], [3.5, 2.802, 8.382], [3.474, 7.333, 0.776], [5.935, 1.366, 2.931], [8.871, 9.874, 3.054], [1.255, 3.372, 5.053], [3.808, 8.495, 3.433]]}}, "run_times": ["melt and quench on the learned potential PET-MAD-S 1.6 (with VASP's single points, to correct its pressure), 6 runs (95 to 103 atoms): 8,740 to 11,144 s each on 4 vCPUs (AMD EPYC).", "r²SCAN+rVV10 relaxation in VASP, 6 runs (95 to 103 atoms): 764 to 3,774 s each on 16 vCPUs (AMD EPYC, Intel Xeon).", "r²SCAN response to a field in VASP, 4 runs (95 to 103 atoms): 1,584 to 3,438 s each on 16 vCPUs (AMD EPYC, Intel Xeon).", "r²SCAN+rVV10 force constants in VASP, 4 runs (95 to 103 atoms): 1,071 to 1,984 s each on 16 vCPUs (AMD EPYC).", "r²SCAN+rVV10 elastic constants in VASP, 6 runs (95 to 103 atoms): 1,232 to 4,653 s each on 16 vCPUs (AMD EPYC, Intel Xeon).", "HSE06 levels in VASP, 4 runs (95 to 103 atoms): 333 to 595 s each on 16 vCPUs (AMD EPYC, Intel Xeon).", "r²SCAN optical spectrum in VASP, 4 runs (95 to 103 atoms): 1,109 to 1,623 s each on 16 vCPUs (AMD EPYC)."]}